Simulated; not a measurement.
{"formula": "YAl7N8", "space_group": "Cm", "property": "point defect", "of": {"defect": "Si on Al's site", "site": ["Al", "4b", 0.2526, 0.2555, 0.5069]}, "method": {"name": "DD-RSH-CAM supercell at one k-point, with the atoms held where r²SCAN left them after a search in PBEsol, and corrected for its size", "program": "VASP 6.6.1, with our DFT code for the band gap and the permittivities, and pydefect 0.10.1 for the correction", "known_error": "Seventeen donors' levels were 0.19 eV from measured ones on average, but the six deeper than 0.1 eV were 0.4 off and the worst 1.7."}, "notes": ["A DX centre isn't ruled out, since the search has missed that deep state of charge −1 in other such donors. Only the nearest neighbours are listed, so longer bonds may be left out.", "A shallow level's depth isn't the hybrid's own, since the model takes its mass and permittivity from the study in r²SCAN.", "The remaining notes are on the crystal's structure and ground state.", "The gap in r²SCAN is typically 20 to 30% too narrow, by our tests."], "structure": {"cell": {"a": 10.182, "b": 6.377, "c": 7.505, "beta": 132.21}, "sites": [["Y", "2a", 0, 0, 0], ["Al", "2a", 0.0957, 0, 0.6747], ["Al", "2a", 0.5066, 0, 0.017], ["Al", "2a", 0.5782, 0, 0.6701], ["Al", "4b", 0.2526, 0.2555, 0.5069], ["Al", "4b", 0.3453, 0.2474, 0.1841], ["N", "2a", 0.219, 0, 0.0078], ["N", "2a", 0.285, 0, 0.6752], ["N", "2a", 0.7011, 0, 0.0124], ["N", "2a", 0.7467, 0, 0.6391], ["N", "4b", 0.0348, 0.2706, 0.1953], ["N", "4b", 0.4445, 0.2547, 0.5126]], "relaxed_in": "r²SCAN", "starting_structure": "an ordered model of a disordered alloy, made by putting other elements into a structure from the Materials Project or the Crystallography Open Database and relaxing it with the learned potential PET-OMat"}, "values": {"host_band_gap_eV": 5.22, "stable_charges": [1, 0], "further_charges_may_be_stable": true, "transition_levels": [{"charges": "+1/0", "above_valence_band_eV": 5.18, "below_conduction_band_eV": 0.05, "kind": "shallow donor"}]}, "ground_state": {"method": "r²SCAN", "program": "our DFT code", "energy_above_hull_meV_per_atom": 152, "magnetic_order": "none"}, "notes_on_the_results": {"notes": ["Charges from +1 to −3 were calculated, in a supercell of 64 atoms whose images lie 9.8 Å apart. There, at one mean-value k-point, away from Γ, VASP relaxed 21 defect structures with PBEsol, and then, with r²SCAN, the best at each charge that the defect held. A relaxation stops, often at its first step in the second functional, once it is predicted to gain under 4 meV more in the first or 8 meV in the second, and that gain is counted. One that runs out of steps may have up to 50 meV left. The size correction (after Kumagai and Oba) uses a static permittivity of 8.8 to 10.2 by axis. Of three sites it is on the one that is lowest at a charge of +1, by 0.21 and 0.34 eV in PBEsol. Its other charges were started only there, and on another site its levels may differ. Of the five sites that Al has, only three were calculated.", "VASP then ran DD-RSH-CAM on six of the defect's structures and on the perfect cell, with the atoms held. Those are the states that were stable in r²SCAN or might become so, and the hybrid hasn't tested any other charge. The valence-band top is the perfect cell's highest level, moved by r²SCAN's step from its k-point to the true top, and the gap of 5.2 eV is DD-RSH-CAM's by our DFT code. DD-RSH-CAM's share of exact exchange falls from 100% at short range to 22% at long range, which is the inverse of the crystal's electronic permittivity, and is half way between at 0.3 Å.", "As the Fermi level rises through the gap, the defect's charge goes from +1 to 0. (+1/0) is shallow: no deeper state of its electron was found, and a hydrogen-like model with a calculated band mass of 0.3 free-electron masses binds it by roughly 0.047 eV. No negative state was found to be stable in the gap (but no starting structure put a second electron into the first one's distortion).", "Counting from the valence-band top, the study from r²SCAN's energies, in HSE06's gap of 4.5 eV, has (+1/0) at 4.37 eV. That puts (+1/0) 0.16 eV below HSE06's conduction-band bottom. That study's energy at a charge of 0 isn't plain r²SCAN's, whose self-interaction tends to spread a carrier. The trapped electron's energy is taken from its orbital, as calculated in the same structure without that carrier. Not all of that study's levels are settled.", "At a charge of +1, it has 4 N at 1.74 to 1.82 Å, where Al had 4 N at 1.85 to 1.95 Å."]}, "run_times": {"this_property": ["Our DFT code, r²SCAN DFPT permittivity and Born charges with their ground state (16 atoms, 45 k-points, 45-point k-mesh for the density and further k-points of its own for the field's response): 12 s on 16 vCPUs (AMD EPYC).", "Our DFT code, RPA@r²SCAN dielectric matrix at one q-point with its ground state (16 atoms, 3 k-points, 753 empty bands, 150 eV screening cutoff): 13 s on 16 vCPUs (AMD EPYC).", "Our DFT code, DD-RSH-CAM single point (16 atoms, 3×3×3 k-mesh): 17 s on 16 vCPUs (AMD EPYC).", "Our DFT code, DD-RSH-CAM's screened stand-in single point with band energies (16 atoms, 3×3×3 k-mesh, bands at 1 k-point): 25 s on 16 vCPUs (AMD EPYC).", "Our DFT code, r²SCAN single point (16 atoms, 45 k-points): 6 s on 4 vCPUs (AMD EPYC).", "Our DFT code, HSE06 single point with band energies (16 atoms, 3×3×3 k-mesh, bands at 1 k-point): 25 s on 16 vCPUs (AMD EPYC).", "Our DFT code, r²SCAN single point with band energies (16 atoms, 108 k-points, bands at 4 k-points): 12 s on 4 vCPUs (AMD EPYC).", "Our DFT code, r²SCAN DFPT Γ-point phonons, permittivity and Born charges with their ground state (16 atoms, 45 k-points, 45-point k-mesh for the density and further k-points of its own for the field's response): 26 s on 16 vCPUs (AMD EPYC).", "pydefect, finite-size charge corrections, 30 runs: 2 to 3 s each on 4 vCPUs (AMD EPYC), summing to 69 s.", "Its runs, timed or not, include those on the perfect crystal, and the semilocal search for the defect's structures."]}}